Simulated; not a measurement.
{"formula": "CrThO4(IO3)2", "space_group": "P2_12_12_1", "property": "Bader charges", "method": {"name": "r²SCAN, with Bader's analysis of the density", "program": "our DFT code", "known_error": "In our tests on over 100 crystals, our DFT code's and VASP's mean charges of an element differed by 0.01 e in the median, and by about 0.3 e at most, in perchlorates, where our DFT code's match a calculation with all the electrons."}, "notes": ["Sites are numbered by element in the order of the structure's list, and are given only where an element's atoms differ by 0.05 e or more.", "A Bader charge is not an oxidation state: in a salt it's usually smaller, and in an alloy it also counts how the atoms share the space.", "Our own script averages the atoms' charges, and gives any maximum of the density on a bond between two like atoms of a non-metal or metalloid to those atoms.", "The values leave out spin–orbit coupling.", "The remaining notes are on the crystal's structure and ground state.", "In a chromate or an alkali metal's vanadate, the gap in r²SCAN can be too wide, as four were by 15 to 23% in our tests."], "structure": {"cell": {"a": 7.5, "b": 9.347, "c": 11.989}, "sites": [["Cr", "4a", 0.1906, 0.053, 0.1978], ["Th", "4a", 0.2174, 0.5221, 0.6747], ["I", "4a", 0.1482, 0.7605, 0.9553], ["I", "4a", 0.2178, 0.232, 0.9184], ["O", "4a", 0.0121, 0.6758, 0.5744], ["O", "4a", 0.0062, 0.9757, 0.245], ["O", "4a", 0.068, 0.3515, 0.5517], ["O", "4a", 0.0813, 0.6512, 0.0724], ["O", "4a", 0.1191, 0.634, 0.8407], ["O", "4a", 0.1449, 0.974, 0.7874], ["O", "4a", 0.1579, 0.2251, 0.1835], ["O", "4a", 0.178, 0.3942, 0.9957], ["O", "4a", 0.2171, 0.3095, 0.7808], ["O", "4a", 0.2411, 0.9893, 0.0763]], "relaxed_in": "r²SCAN", "starting_structure": "a calculated one from the Materials Project"}, "values": {"mean_charges_e": {"Cr": 2.2, "Th": 2.97, "I": 2.76, "O": -1.07}, "charges_of_unlike_sites_e": {"O1": -1.17, "O2": -0.99, "O3": -1.18, "O4": -1.12, "O5": -1.16, "O6": -0.97, "O7": -0.95, "O8": -1.13, "O9": -1.16, "O10": -0.86}, "mean_basin_volumes_Å3": {"Cr": 7.2, "Th": 16.8, "I": 16.7, "O": 15.3}}, "ground_state": {"method": "r²SCAN", "program": "our DFT code", "energy_above_hull_meV_per_atom": 0, "magnetic_order": "none"}, "run_times": {"this_property": ["Our DFT code, r²SCAN single point with Bader charges (56 atoms, 48 k-points): 69 s on 16 vCPUs (AMD EPYC)."]}}